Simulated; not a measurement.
{"formula": "SbTe3O8", "space_group": "Ia-3", "property": "Mössbauer parameters", "of": {"nucleus": "121Sb"}, "method": {"name": "r²SCAN", "program": "dft", "known_error": "In our tests its isomer shifts missed 16 measured ones by 0.5 mm/s on average, and its quadrupole couplings missed 83 measured ones of various elements, three of them Sb's, by 10% in the median."}, "notes": ["The parameters are for atoms at rest. Velocities are for the γ ray of 37.13 keV. The coupling is eQVzz, for the ground level's tabulated quadrupole moment Q of −543 mb (Stone, IAEA, INDC(NDS)-0833, 2021).", "The hyperfine field rests on the calculated magnetic order, leaves out its orbital and dipolar parts, and isn't given as a value. At Sb in Pd₂MnSb it was 15% too large (Phys. Rev. C 13, OSTI 7362589).", "The isomer shift is against InSb, from the density at the nucleus by a straight line that is fitted to the measured shifts of 16 sites. In our tests that line put InSb itself at +0.47 mm/s, and not at zero. How well it ranks similar crystals hasn't been tested.", "Spin–orbit coupling is left out, which can move the gradients at and beside Sb and Te. In our tests it moved some heavy elements' by next to nothing, and Bi's in Bi₂Se₃ by over half.", "The gradients are those of the magnetic state, whose order, uneven filling of the orbitals or slight distortion can give a site a gradient or an asymmetry that the structure's symmetry forbids.", "The remaining notes are on the crystal's structure and ground state.", "Without a U, r²SCAN can turn an insulating oxide or halide with moments into a metal.", "r²SCAN can give a metal moments that are too large, or that the real one lacks, and can choose the wrong order."], "caution": "The crystal's structure or ground state is in some doubt; see the notes after the results.", "values": {"sites": {"Sb": {"isomer_shift_mm_per_s": -1.71, "quadrupole_coupling_mm_per_s": 0.95, "Vzz_1e21_V_per_m2": -2.18, "asymmetry": 0, "Vzz_axis": "along ⟨111⟩", "contact_hyperfine_field_T": null}}}, "structure": {"cell": {"a": 11.406}, "sites": [["Sb", "8a", 0, 0, 0], ["Te", "24d", 0.201, 0, 0.25], ["O", "16c", 0.1636, 0.1636, 0.1636], ["O", "48e", 0.0685, 0.1403, 0.597]], "relaxed_in": "r²SCAN", "starting_structure": "a calculated one from the Materials Project"}, "ground_state": {"method": "r²SCAN", "program": "dft", "energy_above_hull_meV_per_atom": 76, "magnetic_order": "ferromagnetic", "kind_of_order_is_decided_in_this_method": false}, "notes_on_the_results": {"notes": ["At Sb the calculation gives a contact hyperfine field of +560.6 T, counted as positive along the crystal's net spin moment.", "By Löwdin's projections, Sb's valence shell holds 1.40 s and 1.68 p electrons, of which the p orbital along the axis of Vzz holds 0.57 electrons, and the two across it 0.55 each on average. These counts move charge from anions to cations, so they compare only between sites with like neighbours, and to about 0.03 electron. In our tests an imbalance of under 0.2 electron followed the gradient poorly. In a few test crystals an s electron was worth about −19 mm/s of shift, and a p electron +1.", "The remaining notes are on the crystal's structure and ground state.", "The magnetic order is undecided, since a rougher run with opposed spins, which are slight within the atomic spheres, ended near or below parallel spins and wasn't followed up.", "The ground state's Fermi level lies about 0.8 eV above a gap of about 2.0 eV, with 4 electrons between them for every 48 atoms."]}, "run_times": {"this_property": ["r²SCAN single point with electric field gradients, 2 runs (48 atoms, spin-polarised): 1.9 min (5×5×5 k-mesh) and 1.9 min (6×6×6 k-mesh) on 16 vCPUs (Intel Xeon).", "r²SCAN single point (48 atoms, 5×5×5 k-mesh, spin-polarised): 88 s on 16 vCPUs (Intel Xeon).", "Together these used 83 vCPU-minutes."]}}